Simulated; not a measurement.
{"formula": "Cu2GaBS4", "space_group": "I-4", "property": "electronic permittivity and Born charges", "method": {"name": "HSE06 perturbation theory, with the ions held, on the structure from r²SCAN", "program": "dft", "known_error": "In our tests of HSE06 on 19 crystals without moments, the electronic permittivity was typically 2% from the measured one, and at worst 35% too low."}, "notes": ["Those differ slightly, which adds to the error of any difference between the runs, and can by itself fail a check.", "The structure's stability wasn't tested in HSE06.", "The remaining notes are on the crystal's structure and ground state.", "r²SCAN puts Cu's and Ag's filled d levels too high, so such a compound's gap is typically 0.6 to 1.1 eV too narrow, and can close."], "caution": "Some of these results are doubtful; see the notes after them.", "values": {"electronic_permittivity": null, "refractive_index": null, "principal_refractive_indices": null, "birefringence": null, "reflectance_below_the_gap": null, "electronic_polarisability_Å3_per_formula_unit": null, "electronic_permittivity_tensor": null, "born_charges_e": null}, "structure": {"cell": {"a": 5.138, "c": 9.851}, "sites": [["Cu", "2a", 0, 0, 0], ["Cu", "2c", 0, 0.5, 0.25], ["Ga", "2b", 0, 0, 0.5], ["B", "2d", 0, 0.5, 0.75], ["S", "8g", 0.2185, 0.2778, 0.8627]], "relaxed_in": "r²SCAN", "starting_structure": "a calculated one from the Open Quantum Materials Database"}, "ground_state": {"method": "r²SCAN", "program": "dft", "energy_above_hull_meV_per_atom": 9, "magnetic_order": "none"}, "notes_on_the_results": {"notes": ["The numbers that follow are only as calculated, and are too unsure to count as results. The response to a field didn't converge with the k-points of our usual mesh, nor with those of a finer one.", "Electronic permittivity ε∞, with the ions held: 6.56 in the plane of a and b and 6.53 along c, with a mean of 6.55. Well below the gap and above the vibrations, the mean gives a refractive index of 2.559, and the birefringence is 0.006, with the lower index for a field along c.", "Born charges in e, as means over directions: Cu1 +0.62, Cu2 +0.70 (principal values +0.43, +0.84 and +0.84), Ga +2.81, B +1.86, S −1.50 (principal values −2.23, −1.30 and −0.96)."]}, "run_times": {"this_property": ["HSE06 single point (8 atoms, 32 k-points): 25 s on 16 vCPUs (Intel Xeon).", "HSE06 DFPT permittivity and Born charges with their ground state (8 atoms, 32 k-points): 3.2 min on 16 vCPUs (AMD EPYC).", "HSE06 DFPT permittivity and Born charges with their ground state (8 atoms, 128 k-points): 8.0 min on 32 vCPUs (AMD EPYC).", "r²SCAN DFPT permittivity and Born charges with their ground state (8 atoms, 32 k-points): 32 s on 4 vCPUs (AMD EPYC).", "r²SCAN DFPT permittivity and Born charges with their ground state, 2 runs (8 atoms, 128 k-points): 9 s and 11 s (128-point k-mesh for the density and further k-points of its own for the field's response) on 16 vCPUs (AMD EPYC).", "Together these used 5.3 vCPU-hours."]}}